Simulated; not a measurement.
{"formula": "C10H5BrF6O3S", "space_group": "P-1", "property": "band gap", "method": {"name": "HSE06, without phonons or spin–orbit coupling, but for the values that name the coupling", "program": "dft", "known_error": ""}, "notes": ["HSE06's band edges were sought on its k-mesh, at points where the ground state's bands lie at or near their edges, and where its own levels pointed to a narrower gap. So a place that symmetry doesn't fix is usually taken from those bands, and is only rough.", "Coordinates of k are in the reciprocal axes of the conventional cell."], "values": {"band_gap_eV": 3.94, "gap_type": "indirect", "valence_top_at": "zone-boundary point k = (0, 0.5, −0.5)", "conduction_bottom_at": "Γ", "least_direct_gap_eV": 4.03, "least_direct_gap_at": "near k = (0.03, −0.23, 0.08)", "band_gap_with_spin_orbit_eV": 3.93}, "structure": {"cell": {"a": 7.558, "b": 7.813, "c": 10.796, "alpha": 99.06, "beta": 95.08, "gamma": 101.4}, "sites": [["C", "2i", 0.0446, 0.1712, 0.4151], ["C", "2i", 0.0381, 0.6755, 0.3908], ["C", "2i", 0.0768, 0.7499, 0.5198], ["C", "2i", 0.129, 0.3131, 0.672], ["C", "2i", 0.162, 0.5786, 0.3294], ["C", "2i", 0.2095, 0.1637, 0.4796], ["C", "2i", 0.1958, 0.564, 0.2097], ["C", "2i", 0.2511, 0.2334, 0.608], ["C", "2i", 0.2533, 0.8323, 0.958], ["C", "2i", 0.321, 0.4546, 0.1539], ["H", "2i", -0.0095, 0.8864, 0.6841], ["H", "2i", 0.1641, 0.3714, 0.7711], ["H", "2i", 0.2355, 0.5079, 0.3875], ["H", "2i", 0.3041, 0.1005, 0.4292], ["H", "2i", 0.3788, 0.2253, 0.6584], ["O", "2i", 0.0435, 0.9404, 0.1241], ["O", "2i", 0.1165, 0.6475, 0.1211], ["O", "2i", 0.3558, 0.92, 0.2086], ["S", "2i", 0.1935, 0.8559, 0.1223], ["Br", "2i", 0.3069, 0.7547, 0.6082], ["F", "2i", 0.1064, 0.7495, 0.8787], ["F", "2i", 0.2475, 0.3587, 0.0402], ["F", "2i", 0.3138, 0.9927, 0.9336], ["F", "2i", 0.3605, 0.3425, 0.2289], ["F", "2i", 0.381, 0.7385, 0.9468], ["F", "2i", 0.4794, 0.5577, 0.1367]], "relaxed_in": "r²SCAN+rVV10", "starting_structure": "a measured one from the Crystallography Open Database"}, "ground_state": {"method": "r²SCAN+rVV10", "program": "dft", "energy_above_hull_meV_per_atom": 299, "band_gap_eV": 3.21, "magnetic_order": "none"}, "notes_on_the_results": {"notes": ["The gap with spin–orbit coupling is HSE06's, less the 0.01 eV that the coupling takes from the gap in r²SCAN on this structure.", "The remaining notes are on the crystal's structure and ground state.", "Its volume ends 11% smaller and its cell's b ends 7% shorter than in the measured structure from which it began. The calculation leaves out thermal and zero-point expansion."]}, "run_times": {"this_property": ["HSE06 single point with band energies (52 atoms, 12 k-points, bands at 7 k-points): 38 s on 32 vCPUs (Intel Xeon).", "r²SCAN single point, 2 runs (52 atoms): 16 s (18 k-points) and 52 s (75 k-points) on 16 vCPUs (Intel Xeon).", "r²SCAN single point with band energies, 2 runs (52 atoms, 18 k-points): 26 s (bands at 59 k-points) and 53 s (bands at 88 k-points) on 16 vCPUs (Intel Xeon).", "r²SCAN+SOC single point with band energies (52 atoms, 18 k-points, with a search for the band edges over many further k-points): 85 s on 16 vCPUs (Intel Xeon).", "Together these used 82 vCPU-minutes.", "Of these, the runs added for a study of the band edges with spin–orbit coupling (methods run: r²SCAN, r²SCAN+SOC) used 62 vCPU-minutes.", "A calculation may also rest on runs that weren't added for it."]}}